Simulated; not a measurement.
{"material": "Si₀.₈₁₂₅Ge₀.₁₈₇₅/Si on Si₀.₈₁₂₅Ge₀.₁₈₇₅(001)", "family": "junctions of silicon, germanium and tin", "design": {"substrate": "Si0.8125Ge0.1875", "face": "001", "first": "Si0.8125Ge0.1875", "second": "Si"}, "junction": "Si₀.₈₁₂₅Ge₀.₁₈₇₅/Si on Si₀.₈₁₂₅Ge₀.₁₈₇₅(001)", "substrate": "Si0.8125Ge0.1875", "face": "001", "method": "VASP. Each layer is strained to the substrate's lattice and relaxed in r²SCAN+rVV10. Its band edges are HSE06's, plus the shift that spin–orbit coupling gives the valence edge in r²SCAN. A superlattice of the two, relaxed in r²SCAN, lines them up. An alloy's conduction edge is the centre of its lowest unfolded valley. Its valence edge comes from the centre of its cell's three top levels, split again by the standard three-band formula, with its parents' calculated splitting under this strain and the cell's own strength of spin–orbit coupling.", "check_against_measurements": {"summary": "Against 19 measured junctions on (001), the barrier for holes missed by 0.10 eV on average, which passed narrowly. Most were measured by only one laboratory each, 17 have pure silicon as one side, and only three differ in tin, by up to 10%. The four barriers for electrons all join silicon to alloys with at most 35% germanium, so those in germanium-rich or tin alloys are unchecked, as are junctions of germanium with its tin alloys, the (110) face and the gaps.", "properties": {"barrier for holes": {"bar": "met", "least_change_taken_as_resolved": "0.2 eV"}, "barrier for electrons": {"bar": "missed, with only four measured junctions against the six needed, though those were 0.05 eV off on average", "least_change_taken_as_resolved": "0.2 eV"}}}, "limits": "The atoms are at rest and the interfaces abrupt. Each layer is taken as coherent and uniform, whether or not it could be grown so. This method's gaps are mostly too small, by up to about 0.3 eV in cubic III–V compounds, 0.5 in cubic II–VI ones and 0.9 in ZnO, so it can close a narrow gap that is really open. Against the centre of the top levels in cells of 256 atoms, in r²SCAN without spin–orbit coupling, an alloy's valence edge was mostly within 0.04 eV, but up to 0.12 too low in alloys of very unlike anions, whose highest, partly localised level lay up to 0.18 above it. The small cell also mixes the valleys, so the conduction edge can lie 0.3 eV above the cell's lowest level, and is then uncertain by about 0.1.", "definition": "A barrier is the step in energy that a carrier meets in passing from the first layer into the second, as the mean of the superlattice's two interfaces. For electrons it is the second layer's conduction edge less the first's, and for holes the first layer's valence edge less the second's.", "barriers_eV": {"HSE06": {"electrons": -0.146, "holes": 0.078}, "HSE06 with spin–orbit coupling": {"electrons": -0.146, "holes": 0.107}}, "alignment_as_calculated": "of type II, with electrons in the second layer and holes in the first, whose edges lie 0.89 eV apart, though its smaller barrier is near enough to zero for the method's error to change the type", "first_layer": {"material": "Si0.8125Ge0.1875", "cell": "one special quasirandom structure of 32 atoms", "unstrained_a_by_Vegards_law_A": 5.473, "mean_strain_in_plane_percent": 0.0, "strain_along_growth_axis_percent": -0.16, "mean_tensile_stress_in_plane_GPa": 0.2, "mean_bond_lengths_A": {"Ge–Ge": 2.431, "Si–Ge": 2.388, "Si–Si": 2.356}, "band_gap_eV": {"HSE06": 1.073, "HSE06 with spin–orbit coupling": 1.04}, "HSE06_valleys_above_conduction_edge_eV": {"Δ": [0.03, 0.03, 0.0], "X": [0.12, 0.12, 0.11], "L": [0.87, 0.86, 0.86, 0.87], "Γ": [2.11]}, "splitting_of_top_two_valence_bands_from_its_parents_under_this_strain_eV": 0.0, "small_cells_own_highest_level_above_the_valence_edge_eV": 0.003, "structure_before_relaxing": {"cell_A": [[7.74, 0.0, 0.0], [0.0, 7.74, 0.0], [0.0, 0.0, 10.946]], "symbols": ["Si", "Si", "Si", "Si", "Si", "Si", "Ge", "Si", "Si", "Ge", "Si", "Si", "Si", "Si", "Si", "Si", "Si", "Ge", "Ge", "Si", "Si", "Si", "Si", "Ge", "Si", "Si", "Si", "Si", "Si", "Si", "Si", "Ge"], "positions_A": [[0.0, 0.0, 0.684], [1.935, 0.0, 2.052], [1.935, 1.935, 3.421], [0.0, 1.935, 4.789], [0.0, 0.0, 6.157], [1.935, 0.0, 7.525], [1.935, 1.935, 8.894], [0.0, 1.935, 10.262], [0.0, 3.87, 0.684], [1.935, 3.87, 2.052], [1.935, 5.805, 3.421], [0.0, 5.805, 4.789], [0.0, 3.87, 6.157], [1.935, 3.87, 7.525], [1.935, 5.805, 8.894], [0.0, 5.805, 10.262], [3.87, 0.0, 0.684], [5.805, 0.0, 2.052], [5.805, 1.935, 3.421], [3.87, 1.935, 4.789], [3.87, 0.0, 6.157], [5.805, 0.0, 7.525], [5.805, 1.935, 8.894], [3.87, 1.935, 10.262], [3.87, 3.87, 0.684], [5.805, 3.87, 2.052], [5.805, 5.805, 3.421], [3.87, 5.805, 4.789], [3.87, 3.87, 6.157], [5.805, 3.87, 7.525], [5.805, 5.805, 8.894], [3.87, 5.805, 10.262]]}, "structure_after_relaxing": {"cell_A": [[7.74, 0.0, 0.0], [0.0, 7.74, 0.0], [0.0, 0.0, 10.929]], "symbols": ["Si", "Si", "Si", "Si", "Si", "Si", "Ge", "Si", "Si", "Ge", "Si", "Si", "Si", "Si", "Si", "Si", "Si", "Ge", "Ge", "Si", "Si", "Si", "Si", "Ge", "Si", "Si", "Si", "Si", "Si", "Si", "Si", "Ge"], "positions_A": [[0.023, -0.006, 0.663], [1.927, -0.001, 2.06], [1.932, 1.911, 3.44], [0.024, 1.934, 4.81], [-0.003, -0.007, 6.142], [1.928, -0.028, 7.489], [1.91, 1.939, 8.855], [-0.024, 1.935, 10.255], [-0.023, 3.877, 0.663], [1.928, 3.87, 2.06], [1.932, 5.828, 3.438], [-0.003, 5.805, 4.785], [0.005, 3.876, 6.142], [1.928, 3.898, 7.489], [1.91, 5.801, 8.855], [0.003, 5.806, 10.229], [3.846, -0.007, 0.703], [5.811, -0.029, 2.043], [5.808, 1.96, 3.44], [3.846, 1.934, 4.812], [3.874, -0.008, 6.153], [5.813, -0.0, 7.505], [5.83, 1.931, 8.857], [3.896, 1.935, 10.258], [3.893, 3.879, 0.703], [5.812, 3.898, 2.044], [5.809, 5.782, 3.439], [3.873, 5.805, 4.786], [3.866, 3.876, 6.153], [5.813, 3.87, 7.504], [5.829, 5.809, 8.855], [3.866, 5.806, 10.229]]}}, "second_layer": {"material": "Si", "cell": "four atoms", "unstrained_a_by_Vegards_law_A": 5.432, "mean_strain_in_plane_percent": 0.75, "strain_along_growth_axis_percent": -0.59, "mean_tensile_stress_in_plane_GPa": 1.4, "mean_bond_lengths_A": {"Si–Si": 2.359}, "band_gap_eV": {"HSE06": 1.005, "HSE06 with spin–orbit coupling": 1.001}, "HSE06_valleys_above_conduction_edge_eV": {"Δ": [0.12, 0.12, -0.0], "X": [0.27, 0.27, 0.16], "L": [1.12, 1.12, 1.12, 1.12], "Γ": [2.21]}, "r2SCAN_splitting_of_top_two_valence_bands_eV": 0.088, "structure_before_relaxing": {"cell_A": [[3.87, 0.0, 0.0], [0.0, 3.87, 0.0], [0.0, 0.0, 5.394]], "symbols": ["Si", "Si", "Si", "Si"], "positions_A": [[0.0, 0.0, 0.674], [1.935, 0.0, 2.023], [1.935, 1.935, 3.371], [0.0, 1.935, 4.72]]}, "structure_after_relaxing": {"cell_A": [[3.87, 0.0, 0.0], [0.0, 3.87, 0.0], [0.0, 0.0, 5.4]], "symbols": ["Si", "Si", "Si", "Si"], "positions_A": [[-0.0, 0.0, 0.675], [1.935, -0.0, 2.025], [1.935, 1.935, 3.375], [0.0, 1.935, 4.725]]}}, "superlattice_before_relaxing": {"cell_A": [[7.74, 0.0, 0.0], [0.0, 7.74, 0.0], [0.0, 0.0, 32.593]], "symbols": ["Si", "Si", "Si", "Si", "Si", "Si", "Ge", "Si", "Si", "Ge", "Si", "Si", "Si", "Si", "Si", "Si", "Si", "Ge", "Ge", "Si", "Si", "Si", "Si", "Ge", "Si", "Si", "Si", "Si", "Si", "Si", "Si", "Ge", "Si", "Si", "Si", "Si", "Si", "Ge", "Si", "Si", "Si", "Ge", "Ge", "Si", "Si", "Si", "Si", "Si", "Si", "Si", "Si", "Si", "Si", "Si", "Si", "Si", "Si", "Si", "Si", "Si", "Si", "Si", "Si", "Si", "Si", "Si", "Si", "Si", "Si", "Si", "Si", "Si", "Si", "Si", "Si", "Si", "Si", "Si", "Si", "Si", "Si", "Si", "Si", "Si", "Si", "Si", "Si", "Si", "Si", "Si", "Si", "Si", "Si", "Si", "Si", "Si"], "positions_A": [[0.023, 7.734, 0.663], [1.927, 7.739, 2.06], [1.932, 1.911, 3.44], [0.024, 1.934, 4.81], [7.737, 7.733, 6.142], [1.928, 7.712, 7.489], [1.91, 1.939, 8.855], [7.716, 1.935, 10.255], [7.717, 3.877, 0.663], [1.928, 3.87, 2.06], [1.932, 5.828, 3.438], [7.737, 5.805, 4.785], [0.005, 3.876, 6.142], [1.928, 3.898, 7.489], [1.91, 5.801, 8.855], [0.003, 5.806, 10.229], [3.846, 7.733, 0.703], [5.811, 7.711, 2.043], [5.808, 1.96, 3.44], [3.846, 1.934, 4.812], [3.874, 7.732, 6.153], [5.813, 7.74, 7.505], [5.83, 1.931, 8.857], [3.896, 1.935, 10.258], [3.893, 3.879, 0.703], [5.812, 3.898, 2.044], [5.809, 5.782, 3.439], [3.873, 5.805, 4.786], [3.866, 3.876, 6.153], [5.813, 3.87, 7.504], [5.829, 5.809, 8.855], [3.866, 5.806, 10.229], [0.023, 7.734, 11.591], [1.927, 7.739, 12.988], [1.932, 1.911, 14.368], [0.024, 1.934, 15.738], [7.717, 3.877, 11.592], [1.928, 3.87, 12.989], [1.932, 5.828, 14.367], [7.737, 5.805, 15.713], [3.846, 7.733, 11.631], [5.811, 7.711, 12.972], [5.808, 1.96, 14.369], [3.846, 1.934, 15.74], [3.893, 3.879, 11.631], [5.812, 3.898, 12.973], [5.809, 5.782, 14.367], [3.873, 5.805, 15.714], [0.0, 0.0, 17.068], [1.935, 0.0, 18.418], [1.935, 1.935, 19.768], [0.0, 1.935, 21.118], [0.0, 0.0, 22.468], [1.935, 0.0, 23.818], [1.935, 1.935, 25.168], [0.0, 1.935, 26.518], [0.0, 0.0, 27.868], [1.935, 0.0, 29.218], [1.935, 1.935, 30.568], [0.0, 1.935, 31.918], [0.0, 3.87, 17.068], [1.935, 3.87, 18.418], [1.935, 5.805, 19.768], [0.0, 5.805, 21.118], [0.0, 3.87, 22.468], [1.935, 3.87, 23.818], [1.935, 5.805, 25.168], [0.0, 5.805, 26.518], [0.0, 3.87, 27.868], [1.935, 3.87, 29.218], [1.935, 5.805, 30.568], [0.0, 5.805, 31.918], [3.87, 0.0, 17.068], [5.805, 0.0, 18.418], [5.805, 1.935, 19.768], [3.87, 1.935, 21.118], [3.87, 0.0, 22.468], [5.805, 0.0, 23.818], [5.805, 1.935, 25.168], [3.87, 1.935, 26.518], [3.87, 0.0, 27.868], [5.805, 0.0, 29.218], [5.805, 1.935, 30.568], [3.87, 1.935, 31.918], [3.87, 3.87, 17.068], [5.805, 3.87, 18.418], [5.805, 5.805, 19.768], [3.87, 5.805, 21.118], [3.87, 3.87, 22.468], [5.805, 3.87, 23.818], [5.805, 5.805, 25.168], [3.87, 5.805, 26.518], [3.87, 3.87, 27.868], [5.805, 3.87, 29.218], [5.805, 5.805, 30.568], [3.87, 5.805, 31.918]]}, "superlattice_after_relaxing": {"cell_A": [[7.74, 0.0, 0.0], [0.0, 7.74, 0.0], [0.0, 0.0, 32.593]], "symbols": ["Si", "Si", "Si", "Si", "Si", "Si", "Ge", "Si", "Si", "Ge", "Si", "Si", "Si", "Si", "Si", "Si", "Si", "Ge", "Ge", "Si", "Si", "Si", "Si", "Ge", "Si", "Si", "Si", "Si", "Si", "Si", "Si", "Ge", "Si", "Si", "Si", "Si", "Si", "Ge", "Si", "Si", "Si", "Ge", "Ge", "Si", "Si", "Si", "Si", "Si", "Si", "Si", "Si", "Si", "Si", "Si", "Si", "Si", "Si", "Si", "Si", "Si", "Si", "Si", "Si", "Si", "Si", "Si", "Si", "Si", "Si", "Si", "Si", "Si", "Si", "Si", "Si", "Si", "Si", "Si", "Si", "Si", "Si", "Si", "Si", "Si", "Si", "Si", "Si", "Si", "Si", "Si", "Si", "Si", "Si", "Si", "Si", "Si"], "positions_A": [[0.029, 7.737, 0.675], [1.937, 7.739, 2.06], [1.937, 1.911, 3.44], [0.024, 1.934, 4.805], [7.736, 7.732, 6.136], [1.927, 7.712, 7.483], [1.909, 1.939, 8.85], [7.715, 1.935, 10.251], [7.722, 3.874, 0.675], [1.937, 3.87, 2.061], [1.936, 5.828, 3.438], [7.736, 5.805, 4.776], [0.003, 3.877, 6.136], [1.927, 3.899, 7.483], [1.91, 5.802, 8.849], [0.003, 5.805, 10.224], [3.841, 7.737, 0.674], [5.803, 7.716, 2.034], [5.804, 1.96, 3.438], [3.846, 1.934, 4.814], [3.875, 7.732, 6.151], [5.814, 7.739, 7.5], [5.83, 1.931, 8.852], [3.897, 1.935, 10.256], [3.888, 3.875, 0.674], [5.803, 3.893, 2.034], [5.804, 5.781, 3.428], [3.875, 5.805, 4.785], [3.868, 3.877, 6.151], [5.814, 3.87, 7.5], [5.83, 5.809, 8.85], [3.866, 5.805, 10.225], [0.022, 7.733, 11.586], [1.925, 7.739, 12.985], [1.929, 1.911, 14.363], [0.025, 1.934, 15.739], [7.716, 3.878, 11.587], [1.926, 3.87, 12.984], [1.929, 5.828, 14.363], [7.743, 5.804, 15.721], [3.846, 7.731, 11.63], [5.813, 7.708, 12.971], [5.81, 1.96, 14.364], [3.845, 1.934, 15.729], [3.894, 3.88, 11.63], [5.814, 3.901, 12.972], [5.811, 5.781, 14.373], [3.867, 5.804, 15.71], [-0.0, -0.004, 17.077], [1.936, -0.005, 18.424], [1.936, 1.933, 19.772], [-0.001, 1.935, 21.12], [-0.001, 0.0, 22.471], [1.935, 0.0, 23.821], [1.935, 1.935, 25.171], [-0.001, 1.935, 26.521], [0.001, 0.001, 27.871], [1.935, 0.002, 29.223], [1.936, 1.941, 30.573], [0.001, 1.936, 31.924], [0.01, 3.873, 17.077], [1.936, 3.875, 18.433], [1.936, 5.806, 19.78], [-0.002, 5.805, 21.123], [-0.001, 3.869, 22.471], [1.935, 3.87, 23.821], [1.935, 5.805, 25.171], [-0.0, 5.805, 26.521], [-0.002, 3.87, 27.871], [1.935, 3.868, 29.215], [1.936, 5.8, 30.563], [0.006, 5.806, 31.917], [3.87, -0.004, 17.07], [5.803, -0.0, 18.423], [5.804, 1.936, 19.77], [3.87, 1.935, 21.122], [3.871, 0.0, 22.472], [5.805, 0.0, 23.822], [5.805, 1.935, 25.171], [3.87, 1.935, 26.52], [3.869, 0.001, 27.871], [5.805, 0.001, 29.218], [5.804, 1.93, 30.574], [3.87, 1.936, 31.925], [3.859, 3.873, 17.07], [5.803, 3.869, 18.414], [5.804, 5.803, 19.769], [3.872, 5.805, 21.124], [3.87, 3.869, 22.472], [5.805, 3.87, 23.822], [5.805, 5.805, 25.171], [3.87, 5.805, 26.521], [3.872, 3.87, 27.871], [5.805, 3.87, 29.227], [5.804, 5.811, 30.573], [3.864, 5.806, 31.917]]}, "run_times": ["r²SCAN+rVV10 relaxation of a strained layer in VASP, 2 runs (4 to 32 atoms): 59 to 981 s each on 16 vCPUs (AMD EPYC, Intel Xeon).", "r²SCAN and HSE06 levels of a strained layer in VASP, 2 runs (4 to 32 atoms): 18 to 750 s each on 16 vCPUs (Intel Xeon).", "r²SCAN levels of a strained layer, without and with spin–orbit coupling, in VASP, 2 runs (4 to 32 atoms): 22 to 452 s each on 16 vCPUs (AMD EPYC, Intel Xeon).", "r²SCAN relaxation of the superlattice in VASP (96 atoms): 1,087 s on 60 vCPUs (AMD EPYC)."]}